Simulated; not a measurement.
{"material": "amorphous Al₆₅Si₃₅ oxynitride with 37% N", "family": "silicate glasses and oxynitrides", "design": {"base": "Al", "second": "Si", "second_percent": 35, "third": null, "third_percent": 0, "fourth": null, "fourth_percent": 0, "nitrogen": 37}, "nominal_atomic_percent": {"Al": 26.93, "N": 21.67, "O": 36.9, "Si": 14.5}, "method": "One cell of this glass, which learned potentials quenched from the melt and DFT then relaxed. One cell's values scatter about the glass's. Springs kept the hot anions from pairing. So fast a quench leaves more disorder than a real glass has, and the composition may really crystallise or unmix. VASP then calculated the cells in r²SCAN+rVV10 at one k-point, without spin. A learned potential proposes how the ions follow a strain or a field, and directions in which it slides are pinned. That can leave one cell's modulus a fifth too high. The moduli are Voigt's averages, an upper bound. Neighbours are counted within 1.32 times the cation's usual distance to its three nearest anions, and their means are over the cations. The mean bond length averages each kind of bond's median. The formation energy is from the elements' crystals and molecules, with no correction. The electrons' responses are plain r²SCAN's. The spectrum is of independent electrons on a finer mesh, with the empty bands raised by HSE06's shift. Tauc's line is fitted where α is 30,000 to 200,000 per cm, and no gap is given where it ends well below the cells' lowest transitions. The index is at 633 nm, from ε∞ in a finite field, with that spectrum's dispersion.", "check_against_measurements": {"summary": "Against measurements on dense films and bulk glasses of oxides and oxynitrides, this method's mean error, and its root-mean-square error in a change, were: density 1% low and 5% (45 cases); Young's modulus 18% low and 21% (29 cases); index 1% high and 3% (34 cases); dielectric constant κ 3% low and 37% (76 cases); Tauc gap 13% low and 23% (31 cases, and 1 with no value). Over amorphous materials of all sorts, they were 1% high and 2% for 50 bond lengths, and 1% high and 13% for 53 coordination numbers. No formation energy or thermal conductivity was compared.", "properties": {"density": {"bar": "met", "least_change_taken_as_resolved": "12%"}, "Young's modulus": {"bar": "missed, with an error in a change of 21% (23% among films), against a bar of 11% and 64% for predicting no change", "least_change_taken_as_resolved": "26%"}, "refractive index": {"bar": "missed, with an error in a change of 4.1% among films, against a bar of 3.5% and 19% for predicting no change", "least_change_taken_as_resolved": "7%"}, "dielectric constant κ": {"bar": "missed, with an error in a change of 37% (45% among films), against a bar of 15% and 90% for predicting no change", "least_change_taken_as_resolved": "45%"}, "Tauc gap": {"bar": "missed, with an error in a change of 23%, against a bar of 9% and 39% for predicting no change", "least_change_taken_as_resolved": "26%"}, "mean bond length": {"bar": "missed, with an error in a change of 2.7% among films, against a bar of 2% and 22% for predicting no change", "least_change_taken_as_resolved": "4%"}, "mean coordination number": {"bar": "missed, with an error in a change of 13% (15% among films), against a bar of 10% and 69% for predicting no change", "least_change_taken_as_resolved": "17%"}}}, "atoms_in_the_cell": {"Al": 26, "N": 22, "O": 36, "Si": 15}, "density_g_per_cm3": 3.014, "youngs_modulus_gpa": 166.758, "mean_coordination": 4.244, "mean_bond_length_angstrom": 1.793, "formation_energy_ev_per_atom": -2.336, "static_dielectric_constant": 8.616, "refractive_index": 1.801, "tauc_gap_ev": 5.042, "bulk_modulus_gpa": 121.254, "shear_modulus_gpa": 65.612, "electronic_dielectric_constant": 3.175, "hse06_gap_between_levels_at_gamma_ev": 4.599, "failures": [], "structure_from_the_learned_potential": {"cubic_cell_side_angstrom": 10.359, "positions_angstrom": {"Al": [[2.977, 2.205, 1.477], [7.043, 4.482, 8.744], [5.982, 4.375, 4.719], [5.036, 6.187, 1.735], [7.054, 10.276, 7.875], [1.882, 5.517, 8.384], [2.673, 8.199, 2.309], [1.096, 10.123, 0.715], [8.387, 9.482, 0.158], [8.43, 0.422, 4.906], [6.227, 6.742, 6.889], [1.265, 6.69, 4.618], [1.257, 2.316, 9.363], [3.601, 4.137, 6.032], [4.489, 5.322, 8.979], [0.576, 4.092, 2.453], [4.915, 1.336, 6.05], [9.275, 5.511, 7.327], [4.839, 2.276, 8.991], [8.917, 8.342, 6.031], [9.181, 2.72, 6.991], [2.085, 1.608, 4.237], [1.022, 7.931, 7.123], [2.327, 1.384, 7.138], [6.086, 9.118, 5.112], [1.002, 3.874, 5.108]], "N": [[7.518, 9.634, 6.163], [0.162, 5.27, 3.959], [9.817, 2.785, 10.186], [0.49, 5.322, 0.945], [2.502, 4.018, 1.855], [3.393, 1.386, 2.983], [7.198, 8.975, 9.245], [2.615, 5.12, 4.708], [8.053, 1.234, 3.32], [6.697, 2.774, 2.021], [2.538, 8.414, 8.137], [2.213, 8.717, 0.627], [7.729, 4.163, 4.334], [0.734, 1.298, 7.947], [3.166, 6.41, 2.148], [2.42, 2.624, 5.81], [6.297, 7.307, 1.143], [8.487, 1.093, 8.347], [2.903, 6.166, 9.82], [6.071, 6.313, 8.706], [5.007, 4.627, 2.984], [5.378, 0.335, 4.656]], "O": [[8.273, 6.447, 2.831], [8.893, 5.226, 9.216], [5.697, 0.166, 1.978], [2.402, 7.921, 5.772], [3.915, 9.027, 3.138], [5.069, 8.266, 6.454], [4.517, 2.491, 0.533], [8.388, 8.819, 1.733], [7.985, 4.054, 7.299], [5.059, 3.098, 5.606], [4.622, 8.317, 9.727], [9.222, 1.725, 5.645], [3.306, 5.116, 7.495], [0.013, 7.3, 5.733], [0.887, 2.771, 3.64], [5.168, 4.898, 0.479], [1.377, 0.084, 4.712], [9.122, 3.845, 2.389], [0.483, 6.427, 7.952], [1.159, 4.101, 9.097], [3.471, 0.073, 6.608], [10.027, 9.163, 7.355], [3.115, 2.119, 8.594], [1.233, 8.055, 3.402], [10.057, 9.908, 9.889], [7.109, 2.997, 9.746], [7.877, 0.832, 0.587], [5.642, 1.119, 7.769], [5.299, 3.857, 8.433], [1.806, 1.402, 0.44], [10.325, 4.143, 6.576], [6.655, 8.148, 3.782], [5.499, 5.637, 5.78], [9.418, 9.316, 4.472], [0.416, 10.235, 2.286], [8.055, 6.831, 6.687]], "Si": [[10.095, 4.462, 10.045], [3.291, 4.95, 3.165], [3.029, 8.023, 9.703], [9.963, 0.159, 8.292], [3.461, 8.746, 6.727], [4.534, 0.162, 3.199], [8.882, 5.171, 3.543], [7.002, 1.082, 2.005], [8.377, 2.023, 9.827], [0.502, 9.539, 3.717], [7.385, 7.749, 2.389], [6.157, 7.743, 9.805], [7.961, 2.925, 3.19], [2.182, 5.535, 0.921], [5.379, 3.605, 1.489]]}}, "structure_relaxed_by_dft": {"cubic_cell_side_angstrom": 10.34, "positions_angstrom": {"Al": [[2.968, 2.194, 1.465], [7.022, 4.476, 8.728], [5.977, 4.365, 4.711], [5.03, 6.185, 1.737], [7.041, 10.254, 7.859], [1.872, 5.512, 8.366], [2.656, 8.188, 2.301], [1.087, 10.11, 0.707], [8.376, 9.462, 0.16], [8.412, 0.42, 4.895], [6.209, 6.721, 6.875], [1.276, 6.679, 4.616], [1.259, 2.319, 9.342], [3.613, 4.137, 6.025], [4.475, 5.313, 8.963], [0.576, 4.074, 2.447], [4.915, 1.333, 6.036], [9.252, 5.5, 7.316], [4.834, 2.272, 8.976], [8.896, 8.32, 6.02], [9.163, 2.72, 6.984], [2.079, 1.601, 4.236], [1.01, 7.913, 7.106], [2.327, 1.385, 7.124], [6.073, 9.091, 5.101], [1.017, 3.875, 5.103]], "N": [[7.504, 9.611, 6.153], [0.177, 5.258, 3.954], [9.799, 2.78, 10.157], [0.488, 5.323, 0.954], [2.499, 4.01, 1.847], [3.389, 1.393, 2.98], [7.194, 8.957, 9.223], [2.621, 5.113, 4.702], [8.049, 1.225, 3.308], [6.678, 2.767, 2.02], [2.526, 8.398, 8.113], [2.199, 8.698, 0.621], [7.724, 4.152, 4.332], [0.737, 1.293, 7.93], [3.163, 6.401, 2.145], [2.426, 2.625, 5.796], [6.299, 7.291, 1.137], [8.469, 1.105, 8.326], [2.896, 6.163, 9.798], [6.067, 6.298, 8.692], [5.007, 4.627, 2.976], [5.372, 0.328, 4.643]], "O": [[8.275, 6.44, 2.834], [8.862, 5.219, 9.21], [5.683, 0.156, 1.96], [2.398, 7.885, 5.749], [3.894, 9.014, 3.13], [5.056, 8.241, 6.447], [4.506, 2.485, 0.528], [8.374, 8.819, 1.742], [7.97, 4.044, 7.287], [5.058, 3.082, 5.587], [4.617, 8.303, 9.702], [9.206, 1.711, 5.649], [3.295, 5.111, 7.481], [0.009, 7.276, 5.723], [0.888, 2.765, 3.636], [5.136, 4.899, 0.471], [1.376, 0.076, 4.716], [9.106, 3.843, 2.376], [0.468, 6.42, 7.949], [1.165, 4.103, 9.1], [3.469, 0.074, 6.59], [10.0, 9.143, 7.344], [3.112, 2.116, 8.579], [1.224, 8.037, 3.39], [10.036, 9.897, 9.869], [7.079, 2.995, 9.733], [7.86, 0.83, 0.578], [5.633, 1.115, 7.754], [5.281, 3.852, 8.404], [1.8, 1.397, 0.432], [10.313, 4.137, 6.571], [6.63, 8.11, 3.779], [5.467, 5.615, 5.775], [9.394, 9.289, 4.462], [0.419, 10.225, 2.283], [8.033, 6.807, 6.667]], "Si": [[10.07, 4.461, 10.042], [3.288, 4.939, 3.163], [3.02, 8.013, 9.679], [9.941, 0.164, 8.269], [3.447, 8.729, 6.706], [4.526, 0.166, 3.192], [8.878, 5.161, 3.549], [6.989, 1.075, 2.002], [8.353, 2.023, 9.809], [0.497, 9.519, 3.712], [7.381, 7.733, 2.387], [6.155, 7.726, 9.779], [7.95, 2.916, 3.181], [2.177, 5.534, 0.92], [5.369, 3.607, 1.481]]}}, "run_times": ["melt and quench on the learned potential PET-MAD-S 1.6, 6 runs (99 to 101 atoms): 6,223 to 6,565 s each on 4 vCPUs (AMD EPYC).", "r²SCAN+rVV10 relaxation in VASP, 6 runs (99 to 101 atoms): 173 to 317 s each on 16 vCPUs (AMD EPYC, Intel Xeon).", "r²SCAN response to a field in VASP, 4 runs (99 atoms): 382 to 799 s each on 16 vCPUs (AMD EPYC, Intel Xeon).", "r²SCAN+rVV10 force constants in VASP, 4 runs (99 atoms): 399 to 641 s each on 16 vCPUs (AMD EPYC, Intel Xeon).", "r²SCAN+rVV10 elastic constants in VASP, 6 runs (99 to 101 atoms): 480 to 762 s each on 16 vCPUs (AMD EPYC, Intel Xeon).", "HSE06 levels in VASP, 4 runs (99 atoms): 69 to 104 s each on 16 vCPUs (Intel Xeon).", "r²SCAN optical spectrum in VASP, 4 runs (99 atoms): 337 to 701 s each on 16 vCPUs (AMD EPYC, Intel Xeon)."]}